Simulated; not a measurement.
{"formula": "Cd4Te2SeS", "space_group": "I-42m", "property": "self-trapping of a carrier as a small polaron", "of": {"carrier": "electron"}, "method": {"name": "r²SCAN+rVV10 supercell at one k-point, searched from several distortions in PBEsol, with the carrier's self-interaction avoided by taking its energy from an orbital of the distorted, neutral cell and its forces from a run with a twentieth of it", "program": "VASP 6.6.1, with our DFT code for the permittivities", "known_error": "In 34 cases in oxides and halides, of which only three were free holes, it agreed with measurement on whether a carrier traps itself."}, "notes": ["A starting distortion around a single atom was calculated for Cd, and for no other element.", "The values leave out spin–orbit coupling.", "The remaining notes are on the crystal's structure and ground state.", "Without spin–orbit coupling, a narrow gap in r²SCAN+rVV10 of a compound of Sb, Te, Hg or Tl can be too wide as well as too narrow.", "With spin–orbit coupling a gap in r²SCAN+rVV10 is usually too narrow, so it needn't be nearer the real one than the gap without."], "values": {"trapping_energy_eV": 0.0}, "structure": {"cell": {"a": 6.262, "c": 12.422}, "sites": [["Cd", "8i", 0.2426, 0.2426, 0.3871], ["Te", "4d", 0, 0.5, 0.25], ["Se", "2a", 0, 0, 0], ["S", "2b", 0, 0, 0.5]], "relaxed_in": "r²SCAN+rVV10", "starting_structure": "a calculated one from the Alexandria database"}, "ground_state": {"method": "r²SCAN+rVV10", "program": "our DFT code", "energy_above_hull_meV_per_atom": 26, "magnetic_order": "none"}, "notes_on_the_results": {"notes": ["The supercell has 48 atoms, and its images lie 11.7 Å apart. In that cell, at one mean-value k-point, away from Γ, VASP relaxed two starting distortions with PBEsol, in which none bound the electron, and then the likeliest of them with r²SCAN+rVV10. In r²SCAN+rVV10, at that k-point, the undistorted cell's lowest empty orbital is 46% on Cd, 22% on Te, 17% on Se and 16% on S, counting only what lies within spheres about the atoms, which would miss much of it if it is s-like.", "No self-trapped electron was found. From the likeliest starting structure it spread too far to count as localised in both functionals, even when the forces that it exerts on the atoms were artificially increased. So the trapping energy is given as 0. A large polaron, wider than the cell, isn't ruled out."]}, "run_times": {"this_property": ["Our DFT code, r²SCAN single point, 2 runs (8 atoms): 8 s (36 k-points) and 11 s (147 k-points) on 4 vCPUs (Intel Xeon).", "Our DFT code, r²SCAN single point with band energies, 2 runs (8 atoms, 5×5×5 k-mesh): 9 s (bands at 3 k-points) and 32 s (bands at 61 k-points) on 4 vCPUs (Intel Xeon).", "Our DFT code, r²SCAN DFPT Γ-point phonons, permittivity and Born charges with their ground state (8 atoms, 5×5×5 k-mesh, 9×9×9 k-mesh for the density and further k-points of its own for the field's response): 3.0 min on 4 vCPUs (Intel Xeon 6975P-C)."]}}